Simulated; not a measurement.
{"formula": "KTlOs2O8", "space_group": "C2/m", "property": "refractive index and optical absorption", "method": {"name": "r²SCAN by independent particles, moved to HSE06's gap, without excitons, local fields, phonons or spin–orbit coupling", "program": "dft", "known_error": "We have no test on magnets, and in our tests on 54 other crystals with direct gaps over 1.2 eV, it missed the refractive index measured below the gap by 3% on average."}, "notes": ["Spin–orbit coupling, which is left out, may change the gap and this spectrum.", "The onsets share the error of HSE06's gap. We have no test on such magnets, and in our tests on 44 magnetic insulators of 3d metals HSE06 missed the measured gap by 0.7 eV on average.", "Coordinates of k are in the reciprocal axes of the conventional cell.", "The remaining notes are on the crystal's structure and ground state.", "r²SCAN can choose the wrong magnetic order, or give one to a crystal that really has none."], "caution": "Some of these results are doubtful; see the notes after them.", "structure": {"cell": {"a": 10.564, "b": 6.218, "c": 8.141, "beta": 90.04}, "sites": [["K", "2a", 0, 0, 0], ["Tl", "2c", 0, 0, 0.5], ["Os", "4i", 0.3378, 0, 0.1784], ["O", "4i", 0.1823, 0, 0.2505], ["O", "4i", 0.3557, 0, 0.9666], ["O", "8j", 0.096, 0.2589, 0.754]], "relaxed_in": "r²SCAN", "starting_structure": "a calculated one from the Alexandria database"}, "values": {"refractive_index_at_long_wavelengths": 1.87, "electronic_permittivity": 3.48, "refractive_index_at_589_nm": 1.92, "refractive_index_at_589_nm_by_polarisation": {"at 17° from a": 1.82, "along b": 1.91, "at 16° from c": 2.02}, "birefringence_at_long_wavelengths": 0.082, "birefringence_at_589_nm": 0.204, "abbe_number": null, "onset_of_direct_absorption_at_1_per_μm_eV": 1.77, "onset_above_band_gap_eV": 0.0, "onset_of_direct_absorption_at_10_per_μm_eV": 2.48, "direct_absorption_at_589_nm_per_μm": 0.36, "efficiency_of_an_ideal_solar_cell_0.5_μm_thick_by_direct_absorption_percent": 15.6}, "ground_state": {"method": "r²SCAN", "program": "dft", "energy_above_hull_meV_per_atom": 80, "magnetic_order": "antiferromagnetic"}, "notes_on_the_results": {"notes": ["Every transition is moved up by 1.26 eV, which makes the least direct gap 1.77 eV, as in HSE06. That is also its band gap.", "The transition across r²SCAN's least direct gap, at the zone-boundary point k = (0.5, 0.5, −0.5), is weak: its Kane energy 2|p|²/m is 0.01 eV, as a mean over polarisations. No transition at that point up to 3.0 eV higher has a mean Kane energy of 1 eV.", "Some polarisation reaches 1 per μm at 1.77 eV, and each has done so by 2.20 eV. But they don't all reach it at once until 2.45 eV.", "Up to 9 eV, the mean ε₂, smoothed by 0.1 eV, has 7 peaks, of which the lowest in energy and the most prominent are 0.66 at 1.9 eV, 4.9 at 5.5 eV, 4.0 at 7.2 eV and 3.3 at 8.0 eV.", "Light of 589 nm lies above the direct gap, so the index there is the real part of a complex one, which we haven't tested and which can change fast with the wavelength. The mean index doesn't rise from 656 nm to 486, where it is 1.81 and 1.28, so it has no Abbe number.", "Sunlight (AM1.5G) offers 20.5 mA/cm² above the band gap of 1.77 eV, of which a film 500 nm thick on a mirror, with no reflection at its front, absorbs 11.6. With only the radiative loss of a perfect absorber with that gap, a film's efficiency would be 15.6%. That is as uncertain as the absorption near the edge.", "The shift exceeds the gap that it corrects, so the strength of the absorption near the edge is uncertain. Where that absorption is strong, the index is uncertain too, even at long wavelengths. In a magnet one shift for all transitions is crude, and those within an ion's own shell, which colour many such crystals, are missing. With Tl, spin–orbit coupling could lower the edge by anything from almost nothing to about 1.2 eV, and no value from this spectrum is corrected for that. If p, d or f levels of Tl and Os form a band edge, spin–orbit coupling mixes them, which can brighten a weak or forbidden transition, though not one that parity forbids, and can shrink the spread between polarisations.", "HSE06 can hold up moments and open a false gap in a compound of a 4d or 5d metal that is really a metal, as many ruthenates and molybdates are.", "The remaining notes are on the crystal's structure and ground state.", "The crystal's relaxation began in space group P-3m1 with 12 atoms in the primitive cell, and didn't keep that symmetry.", "Against the structure on which the magnetic orders were first compared, the lowest one's relaxation strains the crystal by up to 2.2% and shifts atoms by up to 0.24 Å.", "Where a spin is spread over several atoms, as here, the gap in r²SCAN was typically about half of HSE06's in our tests."]}, "run_times": {"this_property": ["HSE06 single point with band energies (12 atoms, 36 k-points, bands at 5 k-points, spin-polarised): 48 s on 16 vCPUs (Intel Xeon).", "r²SCAN single point with independent-particle optics (12 atoms, 144 k-points, 36-point k-mesh for the optics, 112 bands, k·p interpolation between the k-points, spin-polarised): 56 s on 16 vCPUs (Intel Xeon).", "r²SCAN single point with independent-particle optics (12 atoms, 144 k-points, 1 k-point for the optics, 28 empty bands, spin-polarised): 58 s on 16 vCPUs (Intel Xeon).", "Together these used 43 vCPU-minutes."]}}